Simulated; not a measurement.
{"title": "On fluorinated monoclinic HfO₂(-111), with 18.3 F per nm², one Hf atom takes 3 SCH₃ in exchange for the surface's halide", "sort": "ligand exchange", "process": "A model of a step in thermal atomic layer etching. Materials and reagents are varied systematically, so this pair needn't be a known or workable etch.", "surface": "fluorinated monoclinic HfO₂(-111), with 18.3 F per nm². The reacting atom is one of the top Hf atoms, chosen for its bonds to F. As prepared it has 5 F and 3 O as neighbours, of which 1 F is terminal. But the starting surface here is a rebuilt form that a search found, 1.19 eV below the prepared one in r²SCAN+rVV10, in which the Hf atom has already come out onto the surface, 6.3 Å from its site, and has 6 F as neighbours. An O and an F have also traded sites 8 Å from that atom, which gives 0.2 eV of that gain.", "notation": "Each energy is that of its equation's right side less the left, so it's negative where energy is released. What isn't in square brackets is a gas.", "series": [{"series": "On fluorides and fluorinated surfaces, a metal atom takes 3 SCH₃ in exchange for the surface's halide", "what_changes": "the surface", "here": "fluorinated monoclinic HfO₂(-111), with 18.3 F per nm²"}, {"series": "On fluorinated monoclinic HfO₂(-111), with 18.3 F per nm², one Hf atom takes 3 of an anionic ligand in exchange for the surface's halide", "what_changes": "the ligand", "here": "SCH₃"}, {"series": "On fluorinated monoclinic HfO₂(-111), with 18.3 F per nm², one Hf atom takes one SCH₃ after another", "what_changes": "their number", "here": 3}], "method": {"slab": "The slab was cut from the bulk crystal, with 3 trilayers, of which the lowest is held. Some of the top layer's O were each exchanged for two F, at places that were sought with the learned potential PET-MAD and ranked in r²SCAN+rVV10. That layer is an oxyfluoride, with about a quarter of the F below the surface. Its back has the same ending, which is held too. For this record DFT relaxed all but the 48 held atoms of the slab's 132 (Hf₃₆O₄₈F₄₈), in a periodic cell of 11.87 by 12.09 Å at 114° (1.31 nm²) that is 30 Å high.", "dft": "Plane-wave PAW DFT in our DFT code, with a cutoff of 570 eV (around which the plane waves fade out), the Γ point alone, Gaussian smearing of 0.02 eV and a dipole correction. Each gas is one molecule in a box, at the same cutoff. Structures were converged on r²SCAN+rVV10's own forces, to 0.03 eV/Å unless a doubt says otherwise, by our optimiser, in which a learned potential only chooses the next point. Each energy is then a single point with a search for lower electronic states, magnetic ones included. The values in HSE06-D3(BJ), rev-vdW-DF2, RPBE and ωB97M-V are such single points on r²SCAN+rVV10's structures, and not those methods' own minima or saddles. RPBE has no dispersion term, so can put a state that dispersion binds, as it does a large adsorbed molecule, far too high.", "search": "Each changed surface was searched with the potential PET-MAD-S 1.6, learned from r²SCAN without spin, with D3(BJ) added, in 432 to 816 relaxations from random starts, short hot dynamics, ligands placed anew and hops of anions. Only forms in which every ligand is whole and bonded to the reacting atom, and no other metal atom has moved by over 1.6 Å, were counted. Those counts include a deeper search, from new starts and with more moves of anions, for the starting surface, the surface with 2 SCH₃ on its Hf atom and 2 F fewer, the surface with 3 SCH₃ on its Hf atom and 3 F fewer and the surface without its Hf atom and 4 F. The prepared surface stays the start unless DFT puts another form over 0.1 eV lower. For the surface with 2 SCH₃ on its Hf atom and 2 F fewer, DFT also relaxed a form that was found from another start, or on the matching slab of Zr. For the surface with 3 SCH₃ on its Hf atom and 3 F fewer, DFT also relaxed a form that was found from another start, or on the matching slab of Zr. A further search began from a form of the state before that DFT had relaxed. More starts were then made from these states' forms and their relatives' (with other ligands, or more or fewer, on this slab or a like one), and most were first relaxed and ranked with a second learned potential. Such a start led DFT to the given form of [the starting surface], [the surface with 3 SCH₃ on its Hf atom and 3 F fewer] and [the surface without its Hf atom and 4 F]. This record's counts and times leave out that ranking, and the starts that weren't kept. Molecules' shapes and spins were searched with the learned potential OrbMol-v2. DFT relaxed the lowest one or few of each, and its own lowest is given. A lower form may exist."}, "known_errors": ["This sort missed our check against the temperatures at which chlorosilanes and TiCl₄ begin to etch fluoride powders, which tests only an order. Over 17 cases, the energy of an atom's whole removal from one flat face in r²SCAN+rVV10 put 28 of 38 like pairs (74%) in the measured order, where the mark was 75% and chance gives 50%. Those cases rest on seven slabs, and no other ligand or sort of surface was tested.", "A search with twice the effort and another seed led DFT to a form of one of the changed surfaces over 0.1 eV lower in 11 of 46 repeated cases (by up to 1.33 eV). Those repeats were made without any deeper search. On halides, slabs with 1.5 to 2.1 times the atoms changed 12 cases' energies by 0.076 eV on average (2.1% of their mean size), and by at most 0.22. VASP, on the same structures and where it found the same total moments, changed 26 cases' energies by 0.035 eV on average (1.3% of their mean size), and by at most 0.18. A finer k-mesh changed 24 cases' energies by 0.007 eV on average (0.2% of their mean size), and by at most 0.08.", "With two or more ligands on the atom, one search alone can miss a far lower form. ", "Molecules and crystals passed our check of the changes between like cases, against measured or tabulated enthalpies, which include the vibrations that these energies lack. r²SCAN+rVV10's mean errors, with their shares of the enthalpies' mean size, were 0.17 eV (5%) for 19 sublimations of halides, 0.10 eV (9%) for 13 gaseous dimers and adducts, 0.31 eV (33%) for 9 gas reactions that each exchange two to four F for Cl (half of it from InF₃ alone) and 0.33 eV (35%) for 4 reactions that form gaseous acetylacetonates. In the first two groups its values mostly lie above the enthalpies. On r²SCAN+rVV10's structures the four shares were 4, 8, 50 and 52% in HSE06-D3(BJ); 11, 10, 39 and 46% in rev-vdW-DF2; 43, 42, 41 and 53% in RPBE; 4, 5, 35 and 24% in ωB97M-V.", "Energies are electronic ones, extrapolated to no smearing, with no zero-point, thermal or entropy terms and no spin–orbit coupling. They hold for this slab and coverage, and the slab's size wasn't varied for this case.", "These are differences between minima. No barrier was calculated, nor any decomposition of the ligands, and each gas is the one written molecule, though some would condense or form larger ones."], "doubts": ["Some of these results are doubtful; see the notes after them."], "values": [{"quantity": "energy to take up the last ligand from its acid", "definition": "[the surface with 2 SCH₃ on its Hf atom and 2 F fewer] + CH₃SH → [the surface with 3 SCH₃ on its Hf atom and 3 F fewer] + HF", "eV": {"r²SCAN+rVV10": 0.75, "HSE06-D3(BJ)": 0.59, "rev-vdW-DF2": 0.81, "ωB97M-V": 0.69}}, {"quantity": "energy for the atom to leave with its ligands", "definition": "[the surface with 3 SCH₃ on its Hf atom and 3 F fewer] → [the surface without its Hf atom and 4 F] + HfF(SCH₃)₃", "eV": {"r²SCAN+rVV10": 3.68, "HSE06-D3(BJ)": 3.77, "rev-vdW-DF2": 2.86, "RPBE": -0.4, "ωB97M-V": 3.92}, "agreement": "The 4 methods with dispersion agree on the sign, and span 1.06 eV, or 29% of r²SCAN+rVV10's value. RPBE, without dispersion, has the opposite sign to r²SCAN+rVV10."}, {"quantity": "energy for the atom to leave as its plain halide", "definition": "[the starting surface] → [the surface without its Hf atom and 4 F] + HfF₄", "eV": {"r²SCAN+rVV10": 2.78, "HSE06-D3(BJ)": 2.59, "rev-vdW-DF2": 2.19, "RPBE": 1.03, "ωB97M-V": 2.87}, "agreement": "The 4 methods with dispersion agree on the sign, and span 0.68 eV, or 24% of r²SCAN+rVV10's value. RPBE, without dispersion, has the same sign as r²SCAN+rVV10."}, {"quantity": "energy of the whole removal from this site", "definition": "[the starting surface] + 3 CH₃SH → [the surface without its Hf atom and 4 F] + HfF(SCH₃)₃ + 3 HF", "eV": {"r²SCAN+rVV10": 5.49, "HSE06-D3(BJ)": 5.05, "rev-vdW-DF2": 4.9, "RPBE": 4.0, "ωB97M-V": 5.66}, "agreement": "The 4 methods with dispersion agree on the sign, and span 0.76 eV, or 14% of r²SCAN+rVV10's value. RPBE, without dispersion, has the same sign as r²SCAN+rVV10."}], "notes": ["With 2 SCH₃, 1 of the surface's own O has changed site. That state's energy includes this, on which the methods can differ much.", "With 2 SCH₃, the Hf atom has moved 6.5 Å from its place in the rebuilt surface.", "With 3 SCH₃, 1 of the surface's own O has changed site. That state's energy includes this, on which the methods can differ much.", "With 3 SCH₃, the Hf atom has moved 6.3 Å from its place in the rebuilt surface."], "states": {"about": "All of these are r²SCAN+rVV10's, unless a key names another method. An atom's number is its place in the cell, and a bonded neighbour is any atom within about 1.3 times the sum of the covalent radii. A slab's gap and edges are those of the whole thin slab at its k-points, surface states and underside included, so they aren't the material's own. Where a molecule has no bound empty level, its LUMO is a state of its box. The dipole is the whole cell's, and is positive where its positive end is on top. Numbers differ from state to state. Positions are those of the reacting atom, its ligands and their bonded neighbours, or of the atoms around a vacancy, with the vacuum along +z.", "each": [{"state": "the starting surface", "formula": "Hf₃₆O₄₈F₄₈", "other_starts_relaxed_by_dft_lie_higher_by_eV": [0.22, 0.35, 0.62, 0.67, 0.68, 0.76, 0.77, 0.9, 1.19], "bonded_neighbours_Å": {"Hf112": "F127 1.88, F131 1.89, F95 1.89, F125 2.19, F130 2.20, F128 2.22"}, "bonds_that_tie_it_to_the_surface_Å": {"Hf112": [2.19, 2.2, 2.22]}, "bader_charges_e": {"Hf112": 2.85}, "gap_eV": {"r²SCAN+rVV10": 5.09, "HSE06-D3(BJ)": 6.27}, "band_edges_from_the_vacuum_eV": {"r²SCAN+rVV10": {"highest_filled": -9.91, "lowest_empty": -4.83}, "HSE06-D3(BJ)": {"highest_filled": -10.78, "lowest_empty": -4.51}}, "dipole_e_Å": -0.24, "positions_Å": "F95 0.26 -3.77 18.75; Hf112 -0.50 -2.18 18.07; F125 -1.22 -0.74 16.59; F127 -1.98 -1.86 19.19; F128 0.85 -2.43 16.33; F130 -1.84 -3.41 16.84; F131 0.70 -0.86 18.68"}, {"state": "the surface with 2 SCH₃ on its Hf atom and 2 F fewer", "formula": "Hf₃₆C₂H₆S₂O₄₈F₄₆", "other_starts_relaxed_by_dft_lie_higher_by_eV": [0.5, 0.6, 0.73, 0.94, 1.36, 1.93, 1.94, 1.99, 2.36], "bonded_neighbours_Å": {"Hf112": "F130 1.88, F100 1.88, F102 2.16, F95 2.21, S136 2.56, S131 2.60"}, "bonds_that_tie_it_to_the_surface_Å": {"Hf112": [2.16, 2.21]}, "ligands'_bonds_to_metal_atoms_Å": ["SCH₃: S131–Hf98 3.09, S131–Hf107 2.70, S131–Hf112 2.60", "SCH₃: S136–Hf112 2.56, S136–Hf114 2.66"], "rise_from_its_starting_place_Å": -0.17, "bader_charges_e": {"Hf112": 2.66, "S131": -0.62, "S136": -0.6, "sum over the ligands": -0.92}, "gap_eV": {"r²SCAN+rVV10": 3.78, "HSE06-D3(BJ)": 4.66}, "dipole_e_Å": 0.25}, {"state": "the surface with 3 SCH₃ on its Hf atom and 3 F fewer", "formula": "Hf₃₆C₃H₉S₃O₄₈F₄₅", "other_starts_relaxed_by_dft_lie_higher_by_eV": [0.07, 0.08, 0.08, 0.58, 0.74, 1.06, 1.48, 1.83, 1.84, 1.99, 2.03], "bonded_neighbours_Å": {"Hf111": "F123 1.88, F126 2.03, O108 2.34, S140 2.50, S135 2.54, S130 2.62"}, "bonds_that_tie_it_to_the_surface_Å": {"Hf111": [2.03, 2.34]}, "ligands'_bonds_to_metal_atoms_Å": ["SCH₃: S130–Hf106 2.64, S130–Hf111 2.62", "SCH₃: S135–Hf111 2.54, S135–Hf113 2.66", "SCH₃: S140–Hf102 2.70, S140–Hf111 2.50"], "rise_from_its_starting_place_Å": -0.65, "bader_charges_e": {"Hf111": 2.52, "S130": -0.62, "S135": -0.61, "S140": -0.64, "sum over the ligands": -1.41}, "gap_eV": {"r²SCAN+rVV10": 3.64, "HSE06-D3(BJ)": 4.49}, "band_edges_from_the_vacuum_eV": {"r²SCAN+rVV10": {"highest_filled": -7.12, "lowest_empty": -3.49}, "HSE06-D3(BJ)": {"highest_filled": -7.66, "lowest_empty": -3.17}}, "dipole_e_Å": 0.89, "positions_Å": "Hf102 -7.35 3.38 14.65; Hf106 -4.30 2.01 14.49; O108 -6.14 1.48 15.15; Hf111 -5.58 1.49 17.42; Hf113 -7.61 -0.26 14.95; F123 -4.98 1.57 19.21; F126 -4.07 0.61 16.38; S130 -3.99 3.44 16.69; C131 -2.37 2.99 17.41; H132 -1.59 3.44 16.80; H133 -2.24 1.92 17.45; H134 -2.35 3.41 18.41; S135 -7.41 -0.25 17.61; C136 -8.87 0.43 18.47; H137 -9.26 1.30 17.95; H138 -8.57 0.69 19.48; H139 -9.61 -0.37 18.48; S140 -7.33 3.28 17.34; C141 -6.87 4.79 18.25; H142 -5.96 5.22 17.85; H143 -7.70 5.48 18.15; H144 -6.73 4.51 19.30"}, {"state": "CH₃SH", "formula": "CH₄S", "bonded_neighbours_Å": {"H1": "S2 1.34"}, "bader_charges_e": {"H1": -0.06, "S2": 0.02}}, {"state": "HF", "formula": "HF", "bonded_neighbours_Å": {"H1": "F2 0.92"}, "bader_charges_e": {"H1": 0.72, "F2": -0.72}}, {"state": "the surface without its Hf atom and 4 F", "formula": "Hf₃₅O₄₈F₄₄", "other_starts_relaxed_by_dft_lie_higher_by_eV": [0.29, 0.32, 0.35, 0.35, 0.69, 0.93, 1.0, 1.0, 1.02, 1.18], "bonded_neighbours_Å": {"F124": "Hf105 1.89", "F126": "Hf111 1.89", "F121": "Hf103 1.89", "Hf105": "F124 1.89, F100 2.22, O93 2.11, O110 2.14, O88 2.18, O86 2.21, O80 2.23", "F123": "Hf106 1.90", "Hf112": "F127 1.87, F116 2.10, F99 2.22, F113 2.43, O85 2.05, O110 2.12, O88 2.14", "Hf106": "F123 1.90, F119 2.18, O89 2.10, O108 2.12, O85 2.14, O91 2.23, O79 2.27"}, "gap_eV": {"r²SCAN+rVV10": 5.04, "HSE06-D3(BJ)": 6.23}, "dipole_e_Å": -0.01, "positions_Å": "Hf105 -3.50 9.35 14.50; Hf106 2.61 13.06 14.53; Hf112 -0.61 10.79 15.18; F121 -6.46 10.78 16.63; F123 2.82 12.85 16.41; F124 -3.72 9.42 16.38; F126 -7.11 7.24 16.94"}, {"state": "HfF(SCH₃)₃", "formula": "HfC₃H₉S₃F", "other_starts_relaxed_by_dft_lie_higher_by_eV": [0.02], "bonded_neighbours_Å": {"Hf1": "F2 1.89, S3 2.39, S13 2.40, S8 2.40"}, "bader_charges_e": {"Hf1": 2.28, "F2": -0.7, "S3": -0.53, "S8": -0.57, "S13": -0.57}, "homo_lumo_gap_eV": {"r²SCAN+rVV10": 3.92, "HSE06-D3(BJ)": 4.72}, "positions_Å": "Hf1 9.26 9.71 8.36; F2 9.54 11.57 8.54; S3 9.96 9.03 6.18; C4 9.24 7.41 6.62; H5 8.44 7.17 5.92; H6 10.02 6.65 6.58; H7 8.81 7.37 7.63; S8 10.65 8.62 9.99; C9 12.19 9.45 9.41; H10 11.99 10.39 8.89; H11 12.80 9.67 10.28; H12 12.74 8.78 8.74; S13 7.00 9.11 8.88; C14 6.82 10.34 10.24; H15 7.75 10.88 10.44; H16 6.06 11.07 9.96; H17 6.52 9.81 11.14"}, {"state": "HfF₄", "formula": "HfF₄", "bonded_neighbours_Å": {"Hf1": "F5 1.89, F2 1.89, F4 1.89, F3 1.89"}, "bader_charges_e": {"Hf1": 2.78, "F5": -0.69}}]}, "notes_on_the_results": {"doubts": ["In the surface with 2 SCH₃ on its Hf atom and 2 F fewer, 5 atoms that lay over 6 Å from the site have moved by over 0.9 Å, so its energy includes a wider rearrangement, and may depend on the cell.", "In the surface with 3 SCH₃ on its Hf atom and 3 F fewer, 3 atoms that lay over 6 Å from the site have moved by over 0.9 Å, so its energy includes a wider rearrangement, and may depend on the cell."]}, "run_times": ["r²SCAN+rVV10 relaxation in our DFT code, with the learned potential PET-MAD choosing the steps, 57 runs (127 to 144 atoms): 49 to 431 s each on 16 vCPUs (AMD EPYC, AMD EPYC 9755, Intel Xeon).", "r²SCAN+rVV10 single point in our DFT code, with a search for lower electronic states, 57 runs (127 to 144 atoms): 107 to 855 s each on 16 vCPUs (AMD EPYC, AMD EPYC 9755, Intel Xeon, Intel Xeon 6975P-C).", "search for low forms with the learned potential PET-MAD and D3(BJ), 15 runs (127 to 144 atoms): 920 to 7,821 s each on 16 vCPUs (AMD EPYC, Intel Xeon).", "search for low forms with the learned potential PET-MAD and D3(BJ), 2 runs (132 atoms): 2,645 to 3,143 s each on 32 vCPUs (AMD EPYC).", "rev-vdW-DF2 single point in our DFT code, with a search for lower electronic states, 5 runs (127 to 144 atoms): 71 to 173 s each on 16 vCPUs (AMD EPYC, AMD EPYC 9755).", "RPBE single point in our DFT code, with a search for lower electronic states, 5 runs (127 to 144 atoms): 51 to 234 s each on 16 vCPUs (AMD EPYC, AMD EPYC 9755).", "HSE06-D3(BJ) single point in our DFT code, with a search for lower electronic states, 5 runs (127 to 144 atoms): 23 to 28 s each on one H100.", "ωB97M-V single point in our DFT code, with a search for lower electronic states, 5 runs (127 to 144 atoms): 56 to 79 s each on one H100.", "search for a molecule's low forms with the learned potential OrbMol-v2, 4 runs (2 to 17 atoms): 11 to 77 s each on 8 vCPUs (AMD EPYC, Intel Xeon).", "r²SCAN+rVV10 relaxation of a molecule in our DFT code, with the learned potential OrbMol-v2 choosing the steps, 5 runs (2 to 17 atoms): 12 to 170 s each on 16 vCPUs (AMD EPYC, Intel Xeon).", "r²SCAN+rVV10 single point of a molecule in our DFT code, with a search for lower electronic states, 3 runs (2 to 6 atoms): 32 to 57 s each on 8 vCPUs (AMD EPYC).", "rev-vdW-DF2 single point of a molecule in our DFT code, with a search for lower electronic states, 3 runs (2 to 6 atoms): 18 to 25 s each on 8 vCPUs (AMD EPYC).", "RPBE single point of a molecule in our DFT code, with a search for lower electronic states, 3 runs (2 to 6 atoms): 9 to 13 s each on 8 vCPUs (AMD EPYC).", "HSE06-D3(BJ) single point of a molecule in our DFT code, with a search for lower electronic states, 2 runs (2 to 6 atoms): 19 to 25 s each on 8 vCPUs (AMD EPYC).", "ωB97M-V single point of a molecule in our DFT code, with a search for lower electronic states, 2 runs (2 to 6 atoms): 66 to 85 s each on 8 vCPUs (AMD EPYC).", "r²SCAN+rVV10 single point of a molecule in our DFT code, with a search for lower electronic states, 2 runs (17 atoms): 159 to 198 s each on 16 vCPUs (Intel Xeon).", "rev-vdW-DF2 single point of a molecule in our DFT code, with a search for lower electronic states (17 atoms): 40 s on 16 vCPUs (AMD EPYC).", "RPBE single point of a molecule in our DFT code, with a search for lower electronic states (17 atoms): 32 s on 16 vCPUs (AMD EPYC).", "HSE06-D3(BJ) single point of a molecule in our DFT code, with a search for lower electronic states (17 atoms): 94 s on 16 vCPUs (Intel Xeon).", "ωB97M-V single point of a molecule in our DFT code, with a search for lower electronic states (17 atoms): 377 s on 16 vCPUs (Intel Xeon).", "HSE06-D3(BJ) single point of a molecule in our DFT code, with a search for lower electronic states (5 atoms): 11 s on one H200.", "ωB97M-V single point of a molecule in our DFT code, with a search for lower electronic states (5 atoms): 17 s on one H100."]}